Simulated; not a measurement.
{"formula": "Nb2Mn3Al", "space_group": "P6_3/mmc", "property": "magnetic moments under pressure", "method": {"name": "r²SCAN, from cells of slightly less and more volume with the shape and atoms relaxed, at 0 K", "program": "dft", "known_error": "In our tests of r²SCAN on three strongly magnetic metals, the net moment's fall with pressure was within 12% of the measured one in two of them, but three times too small in YFe₂, and in 29 crystals whose d ln m/d ln V was 1 or more, another meta-GGA found no magnetic order in half, and typically differed by a factor of two in the rest."}, "notes": ["r²SCAN can give V, Cr or Mn moments that are too large, or that the real metal lacks, and may then make it far too soft. In one test, on ten metals in which a third or more of the atoms were of those elements and had at least 1 μB, three bulk moduli were 24 to 43% below the measured ones, and the rest within 18%.", "The remaining notes are on the crystal's structure and ground state.", "r²SCAN can give a metal moments that are too large, or that the real one lacks, and can choose the wrong order."], "caution": "The crystal's structure or ground state is in some doubt; see the notes after the results.", "values": {"log_moment_slope_with_log_volume": 2.11, "hydrostatic_bulk_modulus_GPa": 114}, "structure": {"cell": {"a": 4.978, "c": 8.262}, "sites": [["Nb", "4f", "1/3", "2/3", 0.0651], ["Mn", "6h", 0.8282, 0.6564, 0.25], ["Al", "2a", 0, 0, 0]], "relaxed_in": "r²SCAN", "starting_structure": "a calculated one from the Alexandria database"}, "ground_state": {"method": "r²SCAN", "program": "dft", "energy_above_hull_meV_per_atom": 0, "magnetic_order": "antiferromagnetic"}, "notes_on_the_results": {"notes": ["With 2% less and more volume (steps of 0.02 in ln V), and the shape and atoms relaxed, in the same magnetic order, the pressure changes by +2.39 and −2.16 GPa, which is a bulk modulus of 114 GPa. Each 1% of volume changes a by 0.34% and c by 0.32%.", "The integral of the spin density's size, which is 1.68 μB per atom, changes by −4.29% when squeezed and by +4.16% when stretched, so d ln m/d ln V is 2.11.", "The remaining notes are on the crystal's structure and ground state.", "A non-collinear magnetic order, of which none was calculated, is likely to be lower.", "In its magnetic order, a distortion strains the crystal by up to 1.9% and shifts atoms by up to 0.03 Å, which is averaged out in the structure that is given."]}, "run_times": {"this_property": ["r²SCAN relaxation in a fixed cell, 6 runs (12 atoms, 500 k-points, spin-polarised): from 38 s (2 steps) to 68 s (4 steps) on 16 vCPUs (AMD EPYC), summing to 5.4 min."]}}